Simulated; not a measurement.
{"formula": "Sc6Mo7", "space_group": "R-3m", "property": "orbital make-up of the electronic states", "method": {"name": "r²SCAN, with Löwdin's projections of the states", "program": "our DFT code", "known_error": "In our tests on 61 crystals, our DFT code and VASP agreed within 0.05 eV on a centre and 1 point on a share nine times in ten, but another choice of orbitals often changes a share by 10 to 60% of itself, and typically moves a centre by 0.1 eV, or by 0.3 for an early metal's d and 0.7 for a metal's p."}, "notes": ["Our DFT code projects the states on free atoms' orbitals, made orthogonal by Löwdin's method, and our own script averages over energy, so counts and shares are approximate.", "A shell's centre is the mean energy of the middle 80% of its filled states, over all its element's atoms, and its marks are the means around their 10% and 90% points. Its count includes its share of the bonds, so a formally empty shell has one too.", "Energies are from the Fermi level, and states are counted down to −17 eV. A shell may have gaps between its marks, so its centre is a mean and needn't be a level. Weight in a distant band can pull a mark far out, and the centre too.", "Densities of states are of both spins, and are converged to about 5%, except beside narrow peaks and in dips. Those at the Fermi level are averaged over about 0.1 eV, so beside a steep edge they take in its tail.", "The rest of the states lies in shells that aren't named, such as most elements' outer s, or in no orbital, as between the atoms. Most metals' empty p shells aren't projected on, so their neighbours' counts and shares take in part of that weight.", "The d shell of Sc is wide enough to take in part of the neighbours' states, so its weight in the filled states and at the Fermi level can be too high."], "values": {"filled_shells": {"Sc 3d": {"electrons_per_atom": 1.7, "centre_eV": -1.13, "lower_mark_eV": -3.0, "upper_mark_eV": -0.1}, "Mo 4d": {"electrons_per_atom": 5.4, "centre_eV": -1.89, "lower_mark_eV": -3.4, "upper_mark_eV": -0.4}}, "states_at_the_fermi_level_per_eV_per_atom": 1.14, "mean_states_per_eV_per_atom_in_ranges_from_the_fermi_level": {"−1.5 to 0 eV": 1.28, "−0.3 to 0 eV": 1.48, "0 to 0.3 eV": 0.93, "0 to 1.5 eV": 0.87}, "shares_at_the_fermi_level_percent": {"Sc 3d": 46, "Mo 4d": 41, "the rest": 13}, "states_at_the_fermi_level_per_eV_per_atom_of_its_element": {"Sc 3d": 1.14, "Mo 4d": 0.88}}, "structure": {"cell": {"a": 5.371, "c": 29.597}, "sites": [["Sc", "6c", 0, 0, 0.1681], ["Sc", "6c", 0, 0, 0.3498], ["Sc", "6c", 0, 0, 0.4514], ["Mo", "3a", 0, 0, 0], ["Mo", "18h", 0.1647, 0.8353, 0.7412]], "relaxed_in": "r²SCAN", "starting_structure": "a calculated one from the Alexandria database"}, "ground_state": {"method": "r²SCAN", "program": "our DFT code", "energy_above_hull_meV_per_atom": 99, "magnetic_order": "none"}, "notes_on_the_results": {"notes": ["Within 1.5 eV of the Fermi level the density of states, per eV and atom and averaged over about 0.1 eV, is highest (1.56) at −0.25 eV. It stays above half of that from −2.18 to +0.88 eV, which reaches beyond those 1.5 eV. Within 1.5 eV of the Fermi level it is lowest (0.43) at +1.05 eV."]}, "run_times": {"this_property": ["Our DFT code, r²SCAN single point with density of states (13 atoms, 8×8×8 k-mesh, 14×14×14 k-mesh for the density of states): 42 s on 16 vCPUs (AMD EPYC)."]}}